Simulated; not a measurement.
{"material": "amorphous Hf₇₄Sr₂₆ oxide", "family": "amorphous high-κ oxides", "design": {"base": "Hf", "second": "Sr", "second_percent": 26, "third": null, "third_percent": 0, "fourth": null, "fourth_percent": 0, "nitrogen": 0}, "nominal_atomic_percent": {"Hf": 27.01, "O": 63.5, "Sr": 9.49}, "method": "One cell of this glass, which learned potentials quenched from the melt and DFT then relaxed. One cell's values scatter about the glass's. Springs kept the hot anions from pairing. So fast a quench leaves more disorder than a real glass has, and the composition may really crystallise or unmix. VASP then calculated the cells in r²SCAN+rVV10 at one k-point, without spin. A cell counts as relaxed if no force is over 0.15 eV/Å. A learned potential proposes how the ions follow a strain or a field, and directions in which it slides are pinned. That can leave one cell's modulus a fifth too high. The moduli are Voigt's averages, an upper bound. Neighbours are counted within 1.32 times the cation's usual distance to its three nearest anions, and their means are over the cations. The mean bond length averages each kind of bond's median. The formation energy is from the elements' crystals and molecules, whose runs had their own cutoff and k-meshes, with no correction. The electrons' responses are plain r²SCAN's. The spectrum is of independent electrons on a finer mesh, with the empty bands raised by HSE06's shift. Tauc's line is fitted where α is 30,000 to 200,000 per cm, and no gap is given where it ends well below the cells' lowest transitions. The index is at 633 nm, from ε∞ in a finite field, with that spectrum's dispersion.", "check_against_measurements": {"summary": "Against measurements on dense films and bulk glasses of oxides and oxynitrides, this method's mean error, and its root-mean-square error in a change, were: density 1% low and 5% (45 cases); Young's modulus 18% low and 21% (29 cases); index 1% high and 3% (34 cases); dielectric constant κ 3% low and 37% (76 cases); Tauc gap 13% low and 23% (31 cases, and 1 with no value). Over amorphous materials of all sorts, they were 1% high and 2% for 50 bond lengths, and 1% high and 13% for 53 coordination numbers. No formation energy or thermal conductivity was compared.", "properties": {"density": {"bar": "met", "least_change_taken_as_resolved": "12%"}, "Young's modulus": {"bar": "missed, with an error in a change of 21% (23% among films), against a bar of 11% and 64% for predicting no change", "least_change_taken_as_resolved": "26%"}, "refractive index": {"bar": "missed, with an error in a change of 4.1% among films, against a bar of 3.5% and 19% for predicting no change", "least_change_taken_as_resolved": "7%"}, "dielectric constant κ": {"bar": "missed, with an error in a change of 37% (45% among films), against a bar of 15% and 90% for predicting no change", "least_change_taken_as_resolved": "57%"}, "Tauc gap": {"bar": "missed, with an error in a change of 23%, against a bar of 9% and 39% for predicting no change", "least_change_taken_as_resolved": "26%"}, "mean bond length": {"bar": "missed, with an error in a change of 2.7% among films, against a bar of 2% and 22% for predicting no change", "least_change_taken_as_resolved": "4%"}, "mean coordination number": {"bar": "missed, with an error in a change of 13% (15% among films), against a bar of 10% and 69% for predicting no change", "least_change_taken_as_resolved": "17%"}}}, "atoms_in_the_cell": {"Hf": 27, "O": 64, "Sr": 10}, "density_g_per_cm3": 8.108, "youngs_modulus_gpa": 121.808, "mean_coordination": 6.432, "mean_bond_length_angstrom": 2.231, "formation_energy_ev_per_atom": -3.659, "static_dielectric_constant": 16.085, "refractive_index": 1.998, "tauc_gap_ev": 5.36, "bulk_modulus_gpa": 73.906, "shear_modulus_gpa": 49.705, "electronic_dielectric_constant": 3.881, "hse06_gap_between_levels_at_gamma_ev": 5.164, "failures": [], "structure_from_the_learned_potential": {"cubic_cell_side_angstrom": 11.15, "positions_angstrom": {"Hf": [[5.083, 0.796, 8.805], [0.91, 6.928, 4.24], [0.772, 2.386, 8.747], [0.523, 4.848, 11.037], [10.459, 1.517, 6.01], [10.702, 4.183, 2.994], [6.135, 6.245, 10.796], [5.471, 0.177, 3.213], [9.331, 6.847, 1.355], [4.454, 8.163, 2.313], [1.904, 10.309, 4.079], [5.407, 2.598, 0.321], [7.375, 8.242, 8.54], [8.223, 1.503, 8.762], [10.422, 10.594, 9.711], [1.831, 10.419, 7.662], [9.073, 2.906, 0.22], [9.82, 9.474, 6.05], [7.555, 8.779, 3.268], [1.117, 4.239, 5.668], [3.525, 1.622, 6.218], [3.034, 5.223, 2.043], [3.651, 4.56, 9.776], [7.101, 1.037, 5.962], [4.264, 8.578, 9.738], [7.986, 2.271, 3.124], [6.624, 4.356, 8.057]], "O": [[4.284, 6.513, 9.736], [8.921, 0.111, 6.636], [8.708, 8.792, 1.513], [1.661, 4.883, 3.681], [1.51, 0.334, 2.535], [0.242, 2.72, 4.465], [9.161, 0.88, 10.625], [7.725, 2.688, 7.212], [6.66, 5.166, 6.298], [3.803, 3.818, 0.624], [8.69, 4.161, 3.53], [5.79, 4.311, 10.222], [0.136, 10.005, 0.168], [6.298, 8.231, 10.459], [9.03, 9.611, 4.25], [5.969, 9.557, 2.114], [1.922, 6.1, 6.047], [2.475, 8.868, 8.833], [11.123, 3.361, 7.091], [2.248, 5.857, 0.118], [1.267, 0.484, 9.429], [7.664, 5.981, 0.821], [8.812, 1.721, 4.87], [4.921, 6.369, 1.349], [10.24, 1.291, 8.273], [2.264, 9.45, 5.966], [0.835, 8.828, 3.354], [8.349, 8.261, 6.804], [5.79, 7.647, 3.897], [3.78, 9.725, 3.45], [8.234, 3.373, 9.59], [6.355, 10.527, 4.92], [5.498, 8.6, 8.018], [6.837, 0.185, 7.96], [7.243, 6.223, 8.895], [10.701, 6.667, 10.842], [3.527, 8.778, 0.561], [6.529, 1.45, 10.176], [9.767, 2.17, 2.069], [10.898, 7.777, 5.733], [8.357, 6.963, 3.266], [6.233, 1.916, 4.202], [1.195, 3.902, 1.545], [4.628, 1.219, 1.62], [4.597, 4.435, 7.96], [0.126, 10.994, 5.261], [9.871, 4.601, 1.031], [3.771, 11.081, 7.489], [10.998, 6.387, 2.503], [10.748, 5.308, 4.831], [10.916, 3.005, 10.379], [2.787, 7.082, 2.966], [1.604, 1.333, 7.001], [3.607, 0.746, 4.509], [4.329, 4.41, 3.267], [5.328, 1.926, 6.902], [11.077, 9.633, 7.93], [7.169, 3.049, 1.306], [8.697, 9.505, 9.478], [1.682, 4.251, 9.205], [2.923, 3.378, 5.601], [7.47, 0.375, 2.457], [4.664, 10.539, 10.106], [3.998, 2.265, 9.737]], "Sr": [[10.234, 10.823, 2.322], [6.554, 5.305, 2.94], [2.605, 2.426, 3.047], [7.181, 10.387, 0.182], [2.613, 0.053, 0.326], [4.346, 5.295, 5.614], [1.259, 8.019, 0.929], [0.869, 7.242, 7.913], [8.686, 6.112, 5.519], [4.707, 9.103, 5.843]]}}, "structure_relaxed_by_dft": {"cubic_cell_side_angstrom": 11.123, "positions_angstrom": {"Hf": [[5.065, 0.792, 8.777], [0.908, 6.917, 4.228], [0.788, 2.383, 8.726], [0.509, 4.84, 11.009], [10.444, 1.527, 6.001], [10.668, 4.159, 2.981], [6.13, 6.232, 10.754], [5.434, 0.161, 3.203], [9.305, 6.84, 1.364], [4.445, 8.131, 2.31], [1.894, 10.29, 4.077], [5.392, 2.589, 0.31], [7.342, 8.234, 8.526], [8.216, 1.458, 8.715], [10.406, 10.575, 9.694], [1.82, 10.394, 7.626], [9.046, 2.907, 0.209], [9.795, 9.453, 6.055], [7.54, 8.787, 3.274], [1.12, 4.241, 5.646], [3.526, 1.639, 6.207], [3.031, 5.216, 2.036], [3.632, 4.549, 9.762], [7.089, 1.011, 5.932], [4.246, 8.556, 9.721], [7.954, 2.259, 3.114], [6.614, 4.313, 8.048]], "O": [[4.272, 6.5, 9.728], [8.906, 0.129, 6.656], [8.69, 8.787, 1.515], [1.662, 4.874, 3.671], [1.503, 0.351, 2.54], [0.246, 2.708, 4.453], [9.141, 0.881, 10.604], [7.728, 2.655, 7.178], [6.656, 5.13, 6.293], [3.789, 3.803, 0.63], [8.659, 4.148, 3.533], [5.768, 4.295, 10.201], [0.154, 9.993, 0.179], [6.287, 8.223, 10.434], [9.029, 9.615, 4.247], [5.952, 9.523, 2.103], [1.922, 6.104, 6.024], [2.456, 8.853, 8.821], [11.1, 3.35, 7.073], [2.243, 5.843, 0.123], [1.276, 0.475, 9.398], [7.636, 5.973, 0.831], [8.795, 1.675, 4.836], [4.908, 6.347, 1.344], [10.241, 1.283, 8.265], [2.262, 9.39, 5.944], [0.831, 8.817, 3.334], [8.308, 8.254, 6.784], [5.765, 7.615, 3.897], [3.777, 9.715, 3.432], [8.203, 3.353, 9.546], [6.36, 10.459, 4.883], [5.462, 8.57, 7.998], [6.806, 0.149, 7.918], [7.228, 6.208, 8.873], [10.67, 6.672, 10.809], [3.515, 8.747, 0.562], [6.512, 1.449, 10.124], [9.743, 2.189, 2.064], [10.86, 7.756, 5.726], [8.347, 6.964, 3.271], [6.207, 1.892, 4.194], [1.182, 3.889, 1.538], [4.613, 1.216, 1.622], [4.581, 4.432, 7.949], [0.15, 10.96, 5.285], [9.836, 4.609, 1.022], [3.757, 11.053, 7.456], [10.981, 6.375, 2.49], [10.722, 5.296, 4.814], [10.878, 3.008, 10.345], [2.779, 7.078, 2.975], [1.604, 1.334, 6.971], [3.597, 0.747, 4.503], [4.328, 4.399, 3.261], [5.33, 1.933, 6.898], [11.04, 9.603, 7.909], [7.14, 3.039, 1.298], [8.676, 9.503, 9.447], [1.669, 4.253, 9.18], [2.928, 3.386, 5.579], [7.454, 0.36, 2.439], [4.655, 10.514, 10.091], [3.968, 2.259, 9.711]], "Sr": [[10.209, 10.82, 2.32], [6.544, 5.291, 2.934], [2.611, 2.428, 3.035], [7.151, 10.371, 0.182], [2.611, 0.046, 0.329], [4.352, 5.304, 5.598], [1.25, 8.008, 0.93], [0.856, 7.216, 7.915], [8.671, 6.101, 5.517], [4.696, 9.042, 5.819]]}}, "run_times": ["melt and quench on the learned potential PET-MAD-S 1.6 (with VASP's single points, to correct its pressure), 6 runs (99 to 101 atoms): 4,610 to 14,285 s each on 4 vCPUs (AMD EPYC, Intel Xeon).", "r²SCAN+rVV10 relaxation in VASP, 6 runs (99 to 101 atoms): 365 to 992 s each on 16 vCPUs (AMD EPYC, Intel Xeon).", "r²SCAN response to a field in VASP, 4 runs (99 to 101 atoms): 982 to 2,547 s each on 16 vCPUs (AMD EPYC, Intel Xeon).", "r²SCAN+rVV10 force constants in VASP, 4 runs (99 to 101 atoms): 506 to 1,277 s each on 16 vCPUs (AMD EPYC, Intel Xeon).", "r²SCAN+rVV10 elastic constants in VASP, 6 runs (99 to 101 atoms): 812 to 1,486 s each on 16 vCPUs (AMD EPYC, Intel Xeon).", "HSE06 levels in VASP, 4 runs (99 to 101 atoms): 282 to 430 s each on 16 vCPUs (AMD EPYC, Intel Xeon).", "r²SCAN optical spectrum in VASP, 4 runs (99 to 101 atoms): 776 to 1,278 s each on 16 vCPUs (AMD EPYC, Intel Xeon)."]}